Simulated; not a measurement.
{"formula": "Nb2CrB2", "space_group": "P4/mbm", "property": "plasma frequency and Fermi velocity", "method": {"name": "r²SCAN", "program": "The DFT code and BoltzTraP2 26.3.1", "known_error": "In our tests on 28 metals, its plasma frequencies missed the measured ones by 13% in the median and were mostly too high, most of all in the magnets Fe and FeSn, at 1.7 and 2.6 times the measured."}, "notes": ["BoltzTraP2 interpolated the bands from 441 irreducible k-points. The sums over the Fermi surface are at 300 K, without spin–orbit coupling. The plasma frequency is Drude's, unscreened. All electrons are taken to have one mean free path λ, which isn't calculated. Correlations that make electrons heavier are left out.", "These are the figures of the magnetic order that is given, and can change much with that order.", "The remaining notes are on the crystal's structure and ground state.", "r²SCAN puts the magnetic metals Cr, Fe and Co too low in energy beside many of their compounds, so one that has been made can seem unstable, most of all where that element is among its competing phases."], "caution": "The crystal's structure or ground state is in some doubt; see the notes after the results.", "structure": {"cell": {"a": 5.936, "c": 3.24}, "sites": [["Nb", "4g", 0.181, 0.681, 0], ["Cr", "2b", 0, 0, 0.5], ["B", "4h", 0.39, 0.89, 0.5]], "relaxed_in": "r²SCAN", "starting_structure": "a calculated one from the Materials Project"}, "values": {"plasma_frequency_eV": 2.84, "rms_fermi_velocity_1e5_m_per_s": 3.57, "resistivity_times_mean_free_path_1e-16_ohm_m2": 23.9, "lowest_plasma_frequency_eV": 2.71, "highest_plasma_frequency_eV": 3.09, "resistivity_times_mean_free_path_along_best_axis_1e-16_ohm_m2": 19.5, "resistivity_times_mean_free_path_along_worst_axis_1e-16_ohm_m2": 26.9, "spin_polarisation_of_current_percent": -5}, "ground_state": {"method": "r²SCAN", "program": "dft", "energy_above_hull_meV_per_atom": 23, "magnetic_order": "ferromagnetic", "kind_of_order_is_decided_in_this_method": false}, "notes_on_the_results": {"notes": ["The plasma frequency is 2.71 eV in the ab plane and 3.09 along c, with a root mean square of 2.84.", "The resistivity times λ is 26.9 × 10⁻¹⁶ Ω m² in the ab plane and 19.5 along c, with a harmonic mean of 23.9.", "The mean plasma frequency is 1.96 eV for the majority spin and 2.06 eV for the minority spin, which add in squares. In these sums the two spins have 0.09 and 0.19 states per eV and atom, with root-mean-square velocities of 4.37 and 3.13 × 10⁵ m/s. With one relaxation time, the current's spin polarisation is 5%, in favour of the minority spin.", "The remaining notes are on the crystal's structure and ground state.", "The magnetic order is undecided, since the lowest states are too close to rank with confidence. DFT often gives a metal weak moments that the real one lacks, so this one's may not be real."]}, "run_times": {"this_property": ["r²SCAN single point with band energies, 5 runs (10 atoms, 720 k-points, spin-polarised): from 14 s (bands at 80 k-points) to 20 s (bands at 320 k-points) on 16 vCPUs (AMD EPYC), summing to 83 s.", "BoltzTraP2, band interpolation and Boltzmann transport, 3 runs (10 atoms): from 4 s (12 bands, 80 irreducible k-points) to 7 s (14 bands, 441 irreducible k-points) on 4 vCPUs (AMD EPYC), summing to 17 s.", "Together these used 23 vCPU-minutes."]}}